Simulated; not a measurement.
{"material": "amorphous SiO₂/largely crystalline HfO₂ with an oxide layer of Sn, at 10.9×10¹⁴ cations/cm²", "family": "thinner and thicker dipole layers between amorphous silica and largely crystalline hafnia", "design": {"dopant": "Sn", "codopant": null, "share": 50, "cations": 12}, "added_cations_1e14_per_cm2": {"Sn": 10.88}, "method": "Learned potentials made this structure. NEP89 quenched the two films, and PET-MAD relaxed them, and then, with every mass set to 25 u, melted the middle of the stack at 5000 K, held it at 3200 K for 4.5 ps, cooled it to 1400 K in 9 ps and then to 100 K, and relaxed it. r²SCAN at 500 eV (PAW, Γ point, dipole correction) then relaxed it for up to 12 steps, towards 0.12 eV/Å. Atoms tagged 0 stayed where the potentials put them, and those tagged 2 moved as one body. The undoped stacks' and crystalline oxides' values were calculated beforehand in the DFT code, with the same PAW files. A threshold shift is the vacuum step of a blank, which is the same stack with a layer of HfO₂, less this stack's. The blank's layer has as many cations as this one. What HSE06 adds to the blank is taken from a blank with eight. No cell was tested for whether bonds still join the silica to the hafnia.", "check_against_measurements": "At this dose the method failed its check. With La, Al and Y, mean shifts from the blank were 0.37 V off, where predicting no shift gives 0.29, though the three came out in the measured order. From the stack with no layer, which wasn't the check's zero, they were 0.20 V off. The measured values were interpolated or scaled from other doses, and the other elements and quantities are unchecked at this one. No measured shift was compared for Sn.", "limits": "There is no silicon channel, gate metal or fixed charge, and the layer was put at the interface by hand. The potentials have no explicit long-range electrostatics. PET-MAD's energies favour large dipoles more than r²SCAN's do, so it probably exaggerates differences between layers. The slab's free faces can set its gap. The melt's height is fixed by an assumed volume for each oxide, which the added thickness mostly repeats.", "note": "This is one small glass. Its step scatters from glass to glass by 0.6 to 1.2 V, depending on the layer, so only the mean of many is a prediction. A state's shares are as the DFT code divides it among the atoms, and another division would give other shares.", "zero_of_the_shifts": "The blank only adds HfO₂ to HfO₂, which should shift nothing, yet its vacuum step lies 0.41 ± 0.05 V from that of the stack with no layer, for an unknown cause. So the zero of these shifts is unsure by about that much, and those from the blank were mostly more negative than the measured ones.", "threshold_shift_of_all_cells_V": {"mean": 0.073, "standard_error": 0.07, "cells": 122, "mean_from_the_stack_with_no_layer": 0.473}, "r2SCAN": {"vacuum_step_hafnia_less_silica_eV": -2.403, "slab_gap_eV": 2.837, "highest_filled_state_shares": {"Si": 0.03, "O": 0.97, "Hf": 0.0, "Sn": 0.0}, "lowest_empty_state_shares": {"Si": 0.01, "O": 0.62, "Hf": 0.03, "Sn": 0.34}, "threshold_shift_V": 0.41, "largest_force_left_eV_per_angstrom": 0.073, "dopants": {"Sn": {"effective_coordination_number": 5.52, "oxygen_bond_angstrom": 2.058, "share_of_its_oxygens_on_Si": 0.15, "share_of_its_oxygens_on_Hf": 0.61}}, "Si_O_Si_bridges": 44, "oxygens_on_one_Si": 8, "O_O_bonds": 0}, "structure_from_the_learned_potentials": {"cell_angstrom": [10.5, 10.5, 31.0], "elements": "Si Si Si O O Si O Si O O O O O Si O Si O Si O O O Si O O Si O O O O O Si Si Si O Si Si O Si O O O O Si O Si O O O O O Si Si O O O Si Si O O O Si O O Si O O O O O O O O O O Hf O Hf Hf Hf O O Hf O O O O O O Hf Hf O Hf Hf O O Hf Hf O O Hf Hf Hf O O O Hf O Hf O Hf Hf O O O O O Hf O O Hf O O O O O O O O O O Hf O O O O O Hf O O Hf O O O Hf O O O Sn O Sn O Sn O O O O Sn O O O O O O Sn Sn O Sn O Sn O O O O O Sn Sn Sn Sn O O", "tags": "011111111000010101011101111100100011001111100111110000000001000010010111211122221121122112212122121221212111221211121122111121211211222121222221111111111111111111111111111111111111", "positions_angstrom": [[6.223, 4.49, 6.746], [6.032, 4.265, 9.85], [8.449, 2.648, 10.771], [2.402, 3.791, 11.588], [5.478, 7.035, 13.919], [1.521, 5.085, 11.147], [0.964, 4.945, 9.625], [10.465, 5.54, 13.933], [0.064, 0.095, 11.292], [4.187, 0.811, 6.095], [7.568, 8.087, 6.197], [6.368, 3.982, 8.274], [7.666, 4.291, 5.998], [4.058, 6.281, 13.778], [9.73, 7.758, 7.678], [5.278, 9.822, 11.27], [4.166, 2.169, 8.289], [10.03, 0.922, 12.659], [9.373, 4.705, 7.932], [8.915, 2.017, 12.167], [0.849, 1.539, 13.37], [2.198, 7.708, 11.897], [4.89, 8.663, 6.55], [0.097, 7.082, 14.655], [6.394, 8.043, 13.029], [5.676, 5.83, 9.947], [6.836, 7.447, 11.548], [6.852, 10.133, 10.919], [3.679, 10.112, 8.389], [10.27, 10.38, 7.406], [7.446, 0.106, 9.502], [9.988, 9.17, 8.419], [6.169, 7.696, 7.006], [6.127, 0.39, 8.571], [5.985, 7.385, 10.135], [3.992, 3.752, 11.951], [9.416, 6.224, 5.648], [9.2, 7.764, 6.143], [9.773, 3.369, 10.276], [4.817, 8.465, 10.466], [0.576, 8.028, 11.649], [2.902, 7.387, 13.322], [0.982, 9.361, 10.74], [8.571, 9.499, 9.097], [10.389, 3.931, 8.945], [4.334, 5.189, 12.622], [8.155, 1.533, 9.646], [7.27, 3.752, 10.776], [2.481, 6.399, 10.996], [9.09, 0.108, 13.716], [9.216, 4.729, 6.302], [3.746, 9.859, 6.769], [6.428, 7.874, 8.629], [5.076, 3.48, 6.14], [2.205, 9.547, 6.228], [0.645, 10.102, 6.072], [0.906, 2.618, 6.403], [0.977, 9.071, 9.04], [0.717, 1.18, 5.6], [4.751, 3.548, 10.525], [3.995, 2.358, 6.669], [5.842, 6.102, 6.708], [2.51, 2.918, 6.277], [4.596, 0.791, 9.052], [4.487, 0.626, 10.666], [0.59, 2.769, 8.023], [10.373, 3.712, 5.726], [2.541, 9.224, 11.291], [10.183, 8.895, 5.377], [0.819, 4.599, 14.912], [0.817, 9.844, 15.103], [4.475, 2.614, 12.983], [9.767, 4.592, 23.8], [5.972, 8.892, 16.331], [6.229, 2.097, 21.43], [3.429, 1.229, 19.788], [1.018, 0.457, 24.094], [6.267, 8.365, 25.19], [2.763, 3.118, 25.193], [6.267, 9.839, 23.801], [2.46, 6.327, 19.877], [9.8, 2.054, 21.471], [6.266, 1.866, 23.608], [2.719, 9.02, 20.128], [6.474, 5.658, 19.873], [4.515, 1.822, 25.566], [1.017, 1.827, 25.566], [10.002, 3.448, 19.914], [7.954, 9.9, 20.41], [9.767, 3.12, 25.193], [2.768, 9.842, 23.807], [9.708, 7.384, 21.508], [6.264, 3.117, 25.192], [1.142, 8.824, 18.179], [1.017, 7.075, 25.566], [9.77, 8.37, 25.195], [2.867, 7.708, 18.333], [2.767, 1.869, 23.607], [1.11, 3.512, 17.746], [4.517, 0.455, 24.092], [4.514, 5.703, 24.086], [6.161, 7.606, 17.81], [6.27, 7.115, 23.604], [4.726, 8.484, 21.46], [8.013, 1.822, 25.564], [2.798, 7.437, 21.569], [4.502, 6.036, 21.838], [2.891, 2.269, 21.53], [8.018, 7.072, 25.559], [1.016, 5.708, 24.09], [6.332, 7.12, 21.435], [1.013, 4.269, 25.619], [1.051, 3.255, 21.818], [4.664, 3.337, 21.489], [5.941, 3.12, 19.232], [4.515, 4.263, 25.614], [1.028, 4.765, 20.385], [1.039, 5.95, 21.996], [9.773, 1.871, 23.609], [2.768, 8.367, 25.193], [2.724, 3.69, 20.0], [2.82, 2.837, 15.455], [0.956, 0.689, 21.712], [8.039, 0.734, 22.012], [8.015, 4.264, 25.615], [8.052, 5.937, 21.937], [9.769, 9.842, 23.806], [4.465, 0.759, 21.989], [3.774, 3.878, 17.742], [6.266, 4.589, 23.801], [4.58, 4.627, 19.523], [7.941, 8.481, 21.867], [4.518, 7.07, 25.559], [2.766, 7.119, 23.606], [9.778, 7.121, 23.607], [9.635, 8.882, 19.995], [8.016, 5.704, 24.088], [0.959, 8.422, 21.665], [2.764, 4.591, 23.804], [8.017, 0.453, 24.093], [4.519, 9.512, 25.618], [8.015, 9.514, 25.618], [1.019, 9.517, 25.623], [2.222, 4.711, 16.269], [5.121, 1.302, 16.912], [5.433, 9.381, 12.822], [3.809, 0.471, 14.661], [4.3, 9.969, 16.407], [7.702, 8.3, 13.913], [1.785, 1.113, 15.075], [8.853, 5.434, 14.138], [9.912, 2.219, 18.082], [6.794, 8.337, 19.601], [1.6, 6.448, 17.154], [4.572, 6.415, 18.3], [3.612, 5.58, 15.146], [2.661, 2.188, 18.169], [0.462, 5.37, 12.388], [3.042, 8.364, 16.321], [0.026, 1.578, 16.195], [9.32, 8.651, 16.347], [4.481, 9.142, 18.39], [8.304, 3.577, 18.085], [9.318, 0.043, 15.639], [0.95, 8.186, 16.177], [9.78, 5.972, 19.97], [8.455, 7.077, 15.226], [9.153, 1.005, 19.791], [4.699, 2.324, 14.914], [2.599, 0.59, 16.97], [6.256, 0.55, 20.042], [7.918, 3.218, 21.36], [7.504, 6.541, 16.863], [6.294, 3.245, 15.6], [4.51, 10.058, 20.224], [0.864, 9.899, 19.99], [8.216, 4.64, 19.945], [6.697, 2.464, 17.402], [8.223, 1.061, 17.14], [0.978, 1.219, 19.006]]}, "structure_after_r2SCAN": {"cell_angstrom": [10.5, 10.5, 31.0], "elements": "Si Si Si O O Si O Si O O O O O Si O Si O Si O O O Si O O Si O O O O O Si Si Si O Si Si O Si O O O O Si O Si O O O O O Si Si O O O Si Si O O O Si O O Si O O O O O O O O O O Hf O Hf Hf Hf O O Hf O O O O O O Hf Hf O Hf Hf O O Hf Hf O O Hf Hf Hf O O O Hf O Hf O Hf Hf O O O O O Hf O O Hf O O O O O O O O O O Hf O O O O O Hf O O Hf O O O Hf O O O Sn O Sn O Sn O O O O Sn O O O O O O Sn Sn O Sn O Sn O O O O O Sn Sn Sn Sn O O", "tags": "011111111000010101011101111100100011001111100111110000000001000010010111211122221121122112212122121221212111221211121122111121211211222121222221111111111111111111111111111111111111", "positions_angstrom": [[6.223, 4.49, 6.746], [6.071, 4.267, 9.834], [8.467, 2.667, 10.735], [2.461, 3.693, 11.399], [5.487, 6.911, 13.792], [1.612, 5.02, 11.004], [1.008, 4.95, 9.514], [10.494, 5.25, 13.739], [0.02, 0.007, 11.205], [4.187, 0.811, 6.095], [7.568, 8.087, 6.197], [6.368, 3.982, 8.274], [7.666, 4.291, 5.998], [4.076, 6.131, 13.665], [9.73, 7.758, 7.678], [5.327, 9.8, 11.259], [4.166, 2.169, 8.289], [9.976, 0.835, 12.541], [9.373, 4.705, 7.932], [8.89, 1.978, 12.12], [0.806, 1.403, 13.263], [2.211, 7.625, 11.833], [4.89, 8.663, 6.55], [0.108, 6.781, 14.462], [6.432, 7.946, 12.959], [5.626, 5.808, 9.946], [6.892, 7.408, 11.475], [6.884, 10.155, 10.909], [3.679, 10.112, 8.389], [10.27, 10.38, 7.406], [7.46, 0.125, 9.48], [9.988, 9.17, 8.419], [6.169, 7.696, 7.006], [6.127, 0.39, 8.571], [5.982, 7.354, 10.104], [4.024, 3.623, 11.838], [9.416, 6.224, 5.648], [9.2, 7.764, 6.143], [9.827, 3.364, 10.298], [4.832, 8.436, 10.489], [0.587, 7.919, 11.577], [2.898, 7.233, 13.255], [0.981, 9.289, 10.716], [8.571, 9.499, 9.097], [10.389, 3.931, 8.945], [4.364, 5.054, 12.508], [8.155, 1.568, 9.603], [7.339, 3.82, 10.754], [2.554, 6.349, 10.903], [9.006, -0.014, 13.541], [9.216, 4.729, 6.302], [3.746, 9.859, 6.769], [6.428, 7.874, 8.629], [5.076, 3.48, 6.14], [2.205, 9.547, 6.228], [0.645, 10.102, 6.072], [0.906, 2.618, 6.403], [0.977, 9.071, 9.04], [0.717, 1.18, 5.6], [4.854, 3.426, 10.467], [3.995, 2.358, 6.669], [5.842, 6.102, 6.708], [2.51, 2.918, 6.277], [4.596, 0.791, 9.052], [4.497, 0.583, 10.668], [0.59, 2.769, 8.023], [10.373, 3.712, 5.726], [2.528, 9.173, 11.304], [10.183, 8.895, 5.377], [0.836, 4.288, 14.708], [0.815, 9.53, 14.79], [4.437, 2.456, 12.859], [9.823, 4.056, 23.445], [6.02, 8.582, 16.051], [6.277, 1.637, 21.085], [3.514, 0.814, 19.466], [1.074, -0.08, 23.738], [6.323, 7.829, 24.835], [2.819, 2.582, 24.837], [6.323, 9.303, 23.446], [2.493, 5.892, 19.518], [9.857, 1.573, 21.147], [6.323, 1.33, 23.252], [2.772, 8.592, 19.842], [6.539, 5.236, 19.537], [4.571, 1.286, 25.21], [1.073, 1.291, 25.21], [9.994, 3.027, 19.661], [8.012, 9.44, 20.06], [9.823, 2.584, 24.837], [2.824, 9.306, 23.451], [9.792, 6.922, 21.163], [6.32, 2.581, 24.837], [1.213, 8.518, 17.88], [1.073, 6.539, 25.211], [9.826, 7.833, 24.839], [2.914, 7.321, 18.026], [2.823, 1.333, 23.252], [1.128, 3.221, 17.611], [4.573, -0.081, 23.737], [4.571, 5.167, 23.73], [6.181, 7.24, 17.479], [6.326, 6.579, 23.248], [4.779, 7.998, 21.111], [8.069, 1.286, 25.208], [2.839, 6.964, 21.228], [4.548, 5.517, 21.399], [2.96, 1.808, 21.22], [8.074, 6.536, 25.204], [1.072, 5.172, 23.734], [6.384, 6.677, 21.081], [1.069, 3.733, 25.264], [1.1, 2.759, 21.463], [4.717, 2.839, 21.282], [5.939, 2.7, 18.986], [4.572, 3.727, 25.258], [1.084, 4.284, 20.011], [1.104, 5.451, 21.639], [9.829, 1.335, 23.253], [2.824, 7.831, 24.837], [2.829, 3.27, 19.75], [2.808, 2.516, 15.3], [0.986, 0.176, 21.417], [8.106, 0.226, 21.665], [8.071, 3.728, 25.259], [8.119, 5.43, 21.569], [9.825, 9.305, 23.45], [4.509, 0.244, 21.649], [3.799, 3.541, 17.496], [6.322, 4.053, 23.445], [4.622, 4.278, 19.282], [7.999, 7.983, 21.508], [4.574, 6.534, 25.204], [2.822, 6.582, 23.25], [9.834, 6.585, 23.251], [9.724, 8.46, 19.696], [8.072, 5.168, 23.732], [1.028, 7.942, 21.359], [2.82, 4.055, 23.448], [8.073, -0.083, 23.737], [4.575, 8.976, 25.262], [8.072, 8.977, 25.263], [1.075, 8.981, 25.267], [2.246, 4.4, 16.053], [5.168, 0.955, 16.602], [5.529, 9.324, 12.808], [3.793, 0.197, 14.4], [4.333, 9.64, 16.103], [7.767, 8.123, 13.835], [1.798, 0.789, 14.851], [8.88, 5.138, 13.91], [9.928, 1.847, 17.849], [6.833, 7.906, 19.267], [1.603, 6.147, 16.878], [4.615, 6.058, 18.017], [3.637, 5.344, 14.997], [2.695, 1.84, 17.911], [0.541, 5.229, 12.226], [3.077, 8.041, 16.021], [0.058, 1.198, 16.03], [9.379, 8.344, 16.162], [4.508, 8.763, 18.067], [8.327, 3.206, 17.836], [9.304, -0.295, 15.416], [0.996, 7.905, 15.906], [9.849, 5.552, 19.612], [8.514, 6.77, 15.006], [9.175, 0.575, 19.435], [4.696, 2.047, 14.74], [2.621, 0.238, 16.726], [6.313, 0.088, 19.697], [7.958, 2.739, 21.069], [7.573, 6.183, 16.608], [6.272, 3.005, 15.42], [4.562, 9.618, 19.901], [0.936, 9.492, 19.678], [8.268, 4.232, 19.708], [6.72, 2.121, 17.151], [8.199, 0.711, 16.854], [1.03, 0.887, 18.809]]}, "run_times": ["melt and quench of 2 cells with the learned potential PET-MAD, 64 runs (180 atoms): 2,368 to 6,278 s each on 4 vCPUs (AMD EPYC, Intel Xeon).", "r²SCAN relaxation, 126 runs (180 atoms): 95 to 953 s each on 16 vCPUs (AMD EPYC, Intel Xeon).", "HSE06 single point, 4 runs (180 atoms): 495 to 912 s each on 16 vCPUs (AMD EPYC, Intel Xeon)."]}